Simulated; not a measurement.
{"formula": "ErCuS2", "space_group": "Pnma", "property": "point defect", "of": {"defect": "F on S's site", "site": ["S", "4c", 0.2956, 0.25, 0.2595]}, "method": {"name": "HSE06 supercell at one k-point, with the atoms held where r²SCAN left them after a search in PBEsol, and corrected for its size", "program": "VASP 6.6.1, with our DFT code for the band gap and the permittivities, and pydefect 0.10.1 for the correction"}, "notes": ["Charges from +1 to −1 were calculated, in a supercell of 64 atoms whose images lie 10.0 Å apart. There, at one mean-value k-point, away from Γ, VASP relaxed twelve defect structures with PBEsol, and then, with r²SCAN, the best at each charge that the defect held. A relaxation stops, often at its first step in the second functional, once it is predicted to gain under 4 meV more in the first or 8 meV in the second, and that gain is counted. One that runs out of steps may have up to 50 meV left. The size correction (after Kumagai and Oba) uses a static permittivity of 13.3 to 16.1 by axis. Of two sites it is on the one that is lowest at a charge of +1, by 0.39 eV in PBEsol. Its other charges were started only there, and on another site its levels may differ.", "Only the nearest neighbours are listed, so longer bonds may be left out.", "The remaining notes are on the crystal's structure and ground state.", "Er is calculated as trivalent, with its 4f electrons held in the core, so their moment and levels are left out. Its PAW file is pslibrary's, regenerated with an added f projector that was set by agreement with VASP.", "r²SCAN puts Cu's and Ag's filled d levels too high, so such a compound's gap is typically 0.6 to 1.1 eV too narrow, and can close."], "caution": "Some of these results are doubtful; see the notes after them.", "values": {"host_band_gap_eV": 2.66, "stable_charges": [1, -1], "transition_levels": [{"charges": "+1/-1", "above_valence_band_eV": 2.36, "below_conduction_band_eV": 0.3}]}, "structure": {"cell": {"a": 13.278, "b": 3.911, "c": 6.214}, "sites": [["Er", "4c", 0.1341, 0.25, 0.0003], ["Cu", "4c", 0.4556, 0.25, 0.1215], ["S", "4c", 0.2956, 0.25, 0.2595], ["S", "4c", 0.4603, 0.25, 0.744]], "relaxed_in": "r²SCAN", "starting_structure": "a measured one from the Crystallography Open Database"}, "ground_state": {"method": "r²SCAN", "program": "our DFT code", "energy_above_hull_meV_per_atom": 0, "magnetic_order_without_4f_moments": "none"}, "notes_on_the_results": {"notes": ["VASP then ran HSE06 on three of the defect's structures and on the perfect cell, with the atoms held. Those are the states that were stable in r²SCAN or might become so, and the hybrid hasn't tested any other charge. The valence-band top is the perfect cell's highest level, moved by r²SCAN's step from its k-point to the true top, and the gap of 2.7 eV is HSE06's by our DFT code. The 4f electrons of Er are held in the core, so any band edge, level or trapping that they would bring is left out.", "As the Fermi level rises through the gap, the defect's charge goes from +1 to −1. (+1/−1) lies 2.36 eV above the valence-band top and 0.30 eV below the conduction-band bottom. It takes more than one electron at once (negative U), and there the charge 0 lies 0.18 eV higher.", "Counting from the valence-band top, the study from r²SCAN's energies, in the same gap, has (+1/−1) at 2.32 eV.", "At a charge of +1, it has 2 Er at 2.20 Å, where S had 1 Cu at 2.29 Å and 3 Er at 2.63 to 2.68 Å (of which 1 Er is now 3.42 Å away and 1 Cu is now 3.06 Å away), and lies 0.6 Å off the site, and one Cu atom has moved 0.7 Å away from the defect's site. At a charge of −1, it has 2 Er at 2.14 to 2.19 Å, where S had 1 Cu at 2.29 Å and 3 Er at 2.63 to 2.68 Å (of which 1 Er is now 3.46 Å away and 1 Cu is now 3.11 Å away), and lies 1.1 Å off the site.", "HSE06 often makes so wide a gap too narrow, by a few tenths of an eV or, in the widest, by over 2 eV, so levels may lie further from one edge or both than is given, and one just inside the true gap may be missed."], "on_the_method": {"known_error": "Twenty donors' levels were 0.13 eV from measured ones on average, but the eight deeper than 0.1 eV were 0.3 off and the worst 1.2."}}, "run_times": {"this_property": ["Our DFT code, r²SCAN single point (16 atoms, 30 k-points): 10 s on 4 vCPUs (AMD EPYC).", "Our DFT code, HSE06 single point with band energies (16 atoms, 30 k-points, bands at 4 k-points): 2.3 min on 16 vCPUs (AMD EPYC).", "Our DFT code, r²SCAN single point with band energies (16 atoms, 64 k-points, bands at 4 k-points): 19 s on 4 vCPUs (AMD EPYC).", "Our DFT code, r²SCAN DFPT Γ-point phonons, permittivity and Born charges with their ground state (16 atoms, 48 k-points, 384-point k-mesh for the field's response in a reduced basis): 8.5 min on 16 vCPUs (AMD EPYC).", "pydefect, finite-size charge corrections, 20 runs: 2 s each on 4 vCPUs (AMD EPYC), summing to 40 s.", "Its runs, timed or not, include those on the perfect crystal, and the semilocal search for the defect's structures."]}}